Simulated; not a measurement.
{"formula": "NdB3O6", "space_group": "C2/c", "property": "Seebeck coefficient against doping and temperature", "of": {"carriers": "holes"}, "method": {"name": "Boltzmann equation at a constant relaxation time, on HSE06's bands without spin–orbit coupling, as our own script fitted them to its levels and r²SCAN's", "program": "Our DFT code and BoltzTraP2 26.3.1", "known_error": "In our only tests with gaps over 1 eV in r²SCAN, on three oxides and TiCoSb, whose gaps reach 2.2 eV, it fell short of all 14 measured coefficients, typically by a third. Those tests were with spin–orbit coupling."}, "notes": ["BoltzTraP2 interpolated the bands from 312 k-points that symmetry leaves distinct, and misses further points near the edges by about 1 meV.", "Each mass is that of one parabolic band with as many holes and the same conductivity or Seebeck coefficient.", "The values without an axis are for grains of all orientations side by side. In so low a symmetry the axes are the conductivity's principal ones, which are found anew at each doping and temperature.", "While one sign of carrier conducts, the coefficient depends on how the relaxation time changes with energy, and not on its length. The second set of values has scattering in proportion to the density of states, which in doped crystals missed measurements by more, nearly always falling short, and sometimes had the wrong sign.", "Doping only moves the Fermi level in the static crystal's bands, which is crude at 10²¹ per cm³. Phonon drag and polarons are left out, and whether the crystal can be so doped or so heated isn't calculated.", "The remaining notes are on the crystal's structure and ground state.", "A real form can lie above another if it is made at high pressure or temperature. DFT can also misrank two forms, as r²SCAN puts rutile above anatase, and hcp Co above bcc.", "Nd is calculated as trivalent, with its 4f electrons held in the core, so their moment and levels are left out. Its PAW file is pslibrary's, regenerated with an added f projector that was set by agreement with VASP.", "The gap in r²SCAN is usually too narrow, but the 4f levels that are left out, above all Pr's and Tb's, can really lie inside a wide gap, and make the real one narrower still."], "caution": "Some of these results are doubtful; see the notes after them.", "values": {"net_doping_per_cm3": [1e+18, 1e+19, 1e+20, 1e+21], "seebeck_coefficient_microvolt_per_K": {"300 K": [656, 458, 264, 102], "600 K": [747, 548, 352, 166], "900 K": [791, 592, 394, 201]}, "seebeck_coefficient_with_scattering_by_density_of_states_microvolt_per_K": {"300 K": [603, 405, 212, 53], "600 K": [693, 495, 298, 122], "900 K": [747, 549, 352, 165]}, "seebeck_coefficient_by_axis_microvolt_per_K": {"best conducting": {"300 K": [663, 465, 270, 111], "600 K": [756, 557, 360, 173], "900 K": [795, 596, 398, 203]}, "second": {"300 K": [632, 434, 238, 57], "600 K": [695, 496, 298, 103], "900 K": [818, 620, 423, 234]}, "third": {"300 K": [659, 462, 269, 109], "600 K": [756, 558, 362, 177], "900 K": [735, 536, 338, 143]}}, "conductivity_over_relaxation_time_1e18_per_ohm_m_s": {"300 K": [0.012, 0.12, 1.2, 10], "600 K": [0.01, 0.1, 1.0, 9.1], "900 K": [0.0086, 0.086, 0.86, 8.0]}, "conductivity_over_relaxation_time_by_axis_1e18_per_ohm_m_s": {"best conducting": {"300 K": [0.025, 0.25, 2.5, 23], "600 K": [0.023, 0.23, 2.2, 21], "900 K": [0.02, 0.2, 2.0, 19]}, "second": {"300 K": [0.0074, 0.073, 0.71, 4.6], "600 K": [0.0045, 0.045, 0.43, 3.1], "900 K": [0.0031, 0.031, 0.31, 3.0]}, "third": {"300 K": [0.0038, 0.038, 0.37, 3.5], "600 K": [0.0033, 0.033, 0.33, 3.1], "900 K": [0.003, 0.029, 0.29, 2.3]}}, "fermi_level_below_the_valence_band_top_eV": {"300 K": [-0.14, -0.08, -0.01, 0.08], "600 K": [-0.33, -0.21, -0.09, 0.05], "900 K": [-0.54, -0.37, -0.19, 0.01]}, "conductivity_mass_in_electron_masses": {"300 K": [2.3, 2.3, 2.4, 2.7], "600 K": [2.8, 2.8, 2.8, 3.1], "900 K": [3.3, 3.3, 3.3, 3.5]}, "seebeck_mass_in_electron_masses": {"300 K": [3.5, 3.5, 3.5, 3.7], "600 K": [3.6, 3.6, 3.6, 3.5], "900 K": [3.3, 3.3, 3.3, 3.2]}, "highest_power_factor_over_relaxation_time_1e10_W_per_m_K2_s": {"300 K": 11, "600 K": 25, "900 K": 32}, "doping_at_that_power_factor_per_cm3": {"300 K": 5e+20, "600 K": 1e+21, "900 K": 1e+21}, "seebeck_coefficient_at_that_power_factor_microvolt_per_K": {"300 K": 143, "600 K": 166, "900 K": 201}, "gap_of_these_bands_eV": 7.38}, "structure": {"cell": {"a": 9.8, "b": 8.102, "c": 6.37, "beta": 126.56}, "sites": [["Nd", "4e", 0, 0.1984, 0.25], ["B", "4e", 0, 0.7791, 0.25], ["B", "8f", 0.2254, 0.433, 0.0839], ["O", "8f", 0.1022, 0.3123, 0.9926], ["O", "8f", 0.1056, 0.1118, 0.712], ["O", "8f", 0.2006, 0.4121, 0.5009]], "relaxed_in": "r²SCAN", "starting_structure": "a measured one from the Crystallography Open Database"}, "ground_state": {"method": "r²SCAN", "program": "our DFT code", "energy_above_hull_meV_per_atom": 11, "magnetic_order_without_4f_moments": "none"}, "notes_on_the_results": {"notes": ["The bands are r²SCAN's, corrected by a fit to HSE06's own levels at 58 k-points. Near the edges the fit misses a point that is left out of it by about 3 meV, on average.", "The bands have a gap of 7.38 eV, against a gap of 6.24 eV in r²SCAN. The 4f electrons of Nd are held in the core. That leaves out their moments, which would scatter the carriers, and their levels, which may lie in the gap and trap them.", "Within 0.3 eV of their top, the valence bands have maxima at the zone-boundary point k = (0, 1, 0) (one valley) and at the zone-boundary point k = (0, 1, 0) (one valley, 0.23 eV lower). Here k is in the reciprocal axes of the conventional cell. Valleys with a barrier of under 15 meV between them count as one.", "These bands leave out spin–orbit coupling, which our DFT code can't give with the PAW files that we made to hold 4f in the core. It would change the coefficient wherever it splits or moves a band's edge. In VASP's r²SCAN, the bands have a gap of 6.23 eV with it, and a gap of 6.24 eV without.", "The highest power factor is sought among the dopings of 10¹⁷ to 10²¹ per cm³ that give the coefficient the carriers' own sign, and leave the Fermi level within 0.5 eV of the gap. At 600 and 900 K it is still rising at one of those limits.", "The remaining notes are on the crystal's structure and ground state.", "The crystal lies 11 meV per atom above another structure of this formula, one from the Materials Project in space group Pnma."]}, "run_times": {"this_property": ["Our DFT code, r²SCAN single point with band energies, 3 runs (20 atoms, 48 k-points): from 7 s (bands at 68 k-points) to 22 s (bands at 137 k-points) on 16 vCPUs (Intel Xeon), summing to 44 s.", "Our DFT code, r²SCAN single point with band energies, 2 runs (20 atoms, 48 k-points): 11 s (bands at 14 k-points) and 13 s (bands at 10 k-points) on 4 vCPUs (Intel Xeon).", "Gaussian-process model of a hybrid's correction to the bands, 3 runs: 2 to 3 s each on 4 vCPUs (AMD EPYC), summing to 7 s.", "Our DFT code, HSE06 single point with band energies, 2 runs (20 atoms, 3×3×3 k-mesh, light settings): 3.1 min (bands at 20 k-points) and 4.6 min (bands at 28 k-points) on 16 vCPUs (Intel Xeon).", "BoltzTraP2, band interpolation and Boltzmann transport (20 atoms, 14 bands, 312 irreducible k-points): 9 s on 4 vCPUs (AMD EPYC).", "BoltzTraP2, band interpolation and search for valleys (20 atoms, 14 bands, 312 irreducible k-points): 4 s on 4 vCPUs (Intel Xeon).", "Together these used 2.3 vCPU-hours."]}}